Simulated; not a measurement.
{"material": "Fm-3m NiSi₂(111) on P6₃/mmc Hf(0001)", "family": "joints between two conductors", "design": {"substrate": "Hf", "film": "NiSi2", "fit": 1}, "method": "One abrupt interface between two stoichiometric slabs in vacuum, at 0 K, with the film strained to the substrate. Indices are on the axes of each space group's standard setting. Each crystal was relaxed beforehand in r²SCAN+rVV10 in VASP. The learned potential PET-MAD ranked its faces and endings, and with D3 chose the arrangement, and but for magnetic metals and some other magnets set the film's thinning and inner displacements and each slab's far face, which DFT holds as they are. r²SCAN+rVV10 in our DFT code (PAW, 480 eV, dipole correction) relaxed up to 6 Å on each side of the interface, and the same atoms of each slab alone, for up to three pairs of endings. The values are those of the pair with the highest work of separation less the cost of its two cuts, which is the potential's less what the bare slabs gain in DFT.", "check_against_measurements": {"summary": "The works were compared with published values for 30 pairs. The 6 pairs of solid elements, whose values rest on estimated surface energies, were 0.27 J/m² off (root mean square), but the 24 of a metal on a carbide, nitride or boride, mostly measured as liquid drops and then raised by 28% (the median by which the solid metals' calculated surface energies exceed their liquids' measured surface tensions), were 1.3 J/m² too high on average, and their differences hardly beat predicting none (1.15 against 1.26 J/m²). The work functions of 41 faces, nearly all of elements, were 0.31 eV off, and 0.11 eV too low on average. Works between other compounds, and the distance, are unchecked. About a fifth of the library was added after this comparison: most of its magnets, ordered alloys and semimetals, every crystal of over 24 atoms, and those with Pr, Nd or a noble gas.", "properties": {"work of separation": {"bar": "missed, with an error in a change of 1.18 J/m², against a bar of 0.45 and 1.44 for predicting no change", "least_change_taken_as_resolved": "1.45 J/m²"}, "contact potential": {"bar": "missed, with an error in a change of 0.41 eV, against a bar of 0.30 and 0.82 for predicting no change", "least_change_taken_as_resolved": "0.45 eV"}}}, "warnings": ["Nothing tests how far the two crystals would react in time, or whether this interface could be grown. Other faces, endings or oxygen contents can give very different values."], "substrate": {"formula": "Hf", "space_group": "P6_3/mmc", "lattice_lengths_A": [3.183, 3.183, 5.022], "face": "(0001)", "cells_in_the_ending": 1, "outer_planes_before_relaxing": "Hf, Hf at 2.5 Å", "bare_work_function_eV": 4.62}, "film": {"formula": "NiSi2", "space_group": "Fm-3m", "lattice_lengths_A": [5.375, 5.375, 5.375], "face": "(111)", "cells_in_the_ending": 1, "outer_planes_before_relaxing": "Si, Ni at 0.8 Å, Si at 1.6 Å", "on_the_relaxed_bare_face": "each element's outermost atom lies at a depth of 0.0 Å for Si and 0.8 Å for Ni", "note": "The lattice lengths are the unstrained crystal's, and the bare levels the strained film's.", "bare_work_function_eV": 4.46}, "fit": "3 cells of NiSi₂(111) on 4 of Hf(0001), with [11-2] along [11-20], in 35.1 Å² and 56 atoms; the film is strained by −3.3% and −3.3% in the plane and +2.9% along its normal", "values": {"work_of_separation_J_per_m2": 3.81, "shortest_distance_across_A": 2.55, "contact_potential_eV": -0.16}, "standard_errors": {}, "definitions": {"work_of_separation_J_per_m2": "The energy to part the interface into two relaxed slabs, with the film still strained.", "shortest_distance_across_A": "The shortest distance between an atom of the substrate and one of the film.", "contact_potential_eV": "The film's work function less the substrate's, on the bare faces that join."}, "search": ["the learned potential PET-MAD, with D3's dispersion, relaxed 32 placings, and has a work of separation of 4.05 J/m² for this one", "Hf ends, before relaxing and in one cell of its face, in Hf, Hf at 2.5 Å", "NiSi₂ ends, before relaxing and in one cell of its face, in Si, Ni at 0.8 Å, Si at 1.6 Å"], "other_endings": [], "bonding": "shortest distance across 2.55 Å (Si–Hf, the film's atom first); contacts within 1.17 times their covalent radii and 0.7 Å of both atoms' shortest: Si–Hf 17.1 per nm² at 2.55–2.82 Å, Ni–Hf 2.8 per nm² at 3.22 Å", "structure": {"cell_A": [[6.365, 0.0, 0.0], [-3.183, 5.513, 0.0], [0.0, 0.0, 38.4]], "symbols": "Hf Hf Hf Hf Hf Hf Hf Hf Hf Hf Hf Hf Hf Hf Hf Hf Hf Hf Hf Hf Si Ni Si Si Ni Si Si Ni Si Si Ni Si Si Ni Si Si Ni Si Si Ni Si Si Ni Si Si Ni Si Si Ni Si Si Ni Si Si Ni Si", "substrate_atoms": 20, "positions_from_the_learned_potential_A": [[1.59, 0.92, 7.62], [-0.0, 1.84, 10.04], [1.59, 0.92, 12.6], [0.06, 1.83, 15.12], [1.68, 0.76, 17.62], [-0.0, 3.67, 7.62], [-1.59, 4.59, 10.04], [-0.0, 3.68, 12.6], [-1.62, 4.54, 15.12], [-0.0, 3.67, 17.62], [4.77, 0.92, 7.62], [3.18, 1.84, 10.04], [4.77, 0.92, 12.6], [3.19, 1.84, 15.15], [4.86, 1.07, 17.62], [3.18, 3.67, 7.62], [1.59, 4.59, 10.04], [3.18, 3.68, 12.6], [1.56, 4.64, 15.12], [3.0, 3.68, 17.62], [-1.07, 5.51, 30.78], [3.18, 1.83, 29.97], [1.05, 1.83, 29.19], [3.18, 1.83, 27.67], [1.05, 1.83, 26.81], [-1.07, 5.5, 25.99], [1.05, 1.84, 24.49], [2.1, 0.02, 23.67], [3.18, 1.83, 22.77], [2.08, 0.05, 21.3], [3.18, 1.83, 20.35], [0.94, 2.05, 19.67], [5.3, 1.83, 30.78], [-0.01, 3.67, 29.97], [4.24, 3.67, 29.19], [-0.01, 3.66, 27.67], [4.24, 3.66, 26.81], [5.3, 1.83, 25.99], [4.25, 3.66, 24.49], [5.28, 1.79, 23.67], [-0.01, 3.66, 22.97], [5.27, 1.77, 21.3], [-0.01, 3.67, 20.79], [-1.88, 3.65, 19.67], [2.12, 3.67, 30.78], [3.18, 5.51, 29.97], [1.05, 5.51, 29.19], [3.18, 5.5, 27.67], [1.05, 5.5, 26.81], [2.11, 3.66, 25.99], [1.05, 5.49, 24.49], [2.15, 3.66, 23.67], [3.18, 5.5, 22.76], [2.18, 3.67, 21.3], [3.18, 5.5, 20.31], [0.92, 5.3, 19.67]], "relaxed_positions_A": [[1.59, 0.92, 7.62], [-0.0, 1.84, 10.04], [1.59, 0.92, 12.6], [0.05, 1.83, 15.12], [1.66, 0.79, 17.6], [-0.0, 3.67, 7.62], [-1.59, 4.59, 10.04], [0.0, 3.68, 12.6], [-1.62, 4.56, 15.12], [-0.0, 3.67, 17.59], [4.77, 0.92, 7.62], [3.18, 1.84, 10.04], [4.77, 0.92, 12.6], [3.19, 1.83, 15.15], [4.85, 1.04, 17.6], [3.18, 3.67, 7.62], [1.59, 4.59, 10.04], [3.18, 3.68, 12.6], [1.58, 4.64, 15.12], [3.04, 3.68, 17.59], [-1.07, 5.51, 30.79], [3.17, 1.83, 29.98], [1.05, 1.83, 29.2], [3.17, 1.83, 27.68], [1.05, 1.83, 26.83], [-1.07, 5.5, 26.01], [1.05, 1.84, 24.5], [2.09, 0.03, 23.67], [3.18, 1.83, 22.75], [2.08, 0.05, 21.3], [3.18, 1.83, 20.35], [0.94, 2.05, 19.69], [5.3, 1.83, 30.79], [-0.01, 3.67, 29.98], [4.24, 3.67, 29.2], [-0.01, 3.66, 27.68], [4.23, 3.66, 26.83], [5.3, 1.83, 26.01], [4.25, 3.66, 24.5], [5.28, 1.79, 23.67], [-0.01, 3.67, 22.98], [5.27, 1.78, 21.3], [-0.0, 3.67, 20.81], [-1.88, 3.66, 19.69], [2.11, 3.67, 30.79], [3.17, 5.51, 29.98], [1.05, 5.51, 29.2], [3.17, 5.5, 27.68], [1.05, 5.5, 26.83], [2.11, 3.66, 26.01], [1.04, 5.49, 24.5], [2.16, 3.67, 23.67], [3.18, 5.5, 22.73], [2.18, 3.67, 21.3], [3.18, 5.51, 20.3], [0.92, 5.3, 19.69]], "largest_force_eV_per_A": 0.017}, "run_times": ["structure search with the learned potential PET-MAD and D3 (56 atoms): 106 s on 16 vCPUs (AMD EPYC).", "r²SCAN+rVV10 relaxation of a slab in our DFT code, 3 runs (20 to 56 atoms): 49 to 242 s each on 16 vCPUs (AMD EPYC).", "r²SCAN+rVV10 single point of a slab in our DFT code, 3 runs (20 to 56 atoms): 27 to 101 s each on 16 vCPUs (AMD EPYC, Intel Xeon)."]}